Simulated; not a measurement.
{"formula": "C17H17N3O4", "space_group": "P1", "property": "spin–orbit splittings at the band edges", "method": {"name": "r²SCAN with spin–orbit coupling", "program": "dft", "known_error": "In our tests on 11 semiconductors with no atom heavier than tellurium, r²SCAN's split-off energies were typically 5% under the measured ones (in Carrier and Wei, arXiv:cond-mat/0403409), while its gaps are usually too narrow, and its spin splittings have had only one test against measurement (Sakano et al., arXiv:1205.3005)."}, "notes": ["The bands, and so the gap, were made self-consistent with spin–orbit coupling, with no atom moved.", "Coordinates of k are in the reciprocal axes of the conventional cell.", "The remaining notes are on the crystal's structure and ground state.", "In a crystal of molecules, the gap in r²SCAN+rVV10 was typically 35 to 45% narrower than by G₀W₀ in our tests."], "values": {"r²SCAN_gap_without_the_coupling_eV": 3.08, "r²SCAN_gap_with_the_coupling_eV": 3.09, "valence_top_at": "Γ", "conduction_bottom_at": "zone-boundary point k = (0, 0.5, −0.5)", "valence_spin_splitting_meV": 0, "valence_spin_splitting_coefficient_α_eV_Å": "under 0.05", "conduction_spin_splitting_meV": 0, "conduction_spin_splitting_coefficient_α_eV_Å": "under 0.05"}, "structure": {"cell": {"a": 6.607, "b": 7.234, "c": 8.837, "alpha": 113.17, "beta": 102.7, "gamma": 102.11}, "sites": [["C", "1a", 0, 0, 0], ["C", "1a", -0.0035, 0.6128, 0.21], ["C", "1a", 0.1625, 0.3839, 0.6761], ["C", "1a", 0.1888, 0.2319, 0.3684], ["C", "1a", 0.214, 0.6157, 0.8046], ["C", "1a", 0.2231, 0.0994, 0.0756], ["C", "1a", 0.2229, 0.6624, 0.261], ["C", "1a", 0.2929, 0.3561, 0.553], ["C", "1a", 0.2975, 0.8071, 0.4392], ["C", "1a", 0.322, 0.2191, 0.2591], ["C", "1a", 0.5166, 0.4609, 0.6213], ["C", "1a", 0.5235, 0.9276, 0.5612], ["C", "1a", 0.5499, 0.3304, 0.3353], ["C", "1a", 0.6453, 0.4498, 0.513], ["C", "1a", 0.817, 0.4702, 0.0414], ["C", "1a", 0.8681, 0.0124, 0.1065], ["C", "1a", 0.9599, 0.1222, 0.2855], ["H", "1a", -0.0129, 0.3133, 0.6033], ["H", "1a", 0.102, 0.6298, 0.8791], ["H", "1a", 0.1029, 0.2796, 0.8533], ["H", "1a", 0.1691, 0.1044, 0.6933], ["H", "1a", 0.1992, 0.7101, 0.7348], ["H", "1a", 0.3293, 0.0899, -0.0032], ["H", "1a", 0.3206, 0.6031, 0.1823], ["H", "1a", 0.3673, 0.3256, 0.8602], ["H", "1a", 0.3815, 0.6817, 0.8965], ["H", "1a", 0.596, 0.5548, 0.7617], ["H", "1a", 0.6461, 0.322, 0.2498], ["H", "1a", 0.681, 0.1619, 0.7968], ["H", "1a", 0.6918, 0.9331, 0.0469], ["H", "1a", 0.8194, 0.5398, 0.5706], ["H", "1a", 0.8026, 0.7394, 0.3634], ["H", "1a", 0.8531, 0.1218, 0.3623], ["H", "1a", 0.9242, 0.9124, 0.8588], ["O", "1a", 0.5313, 0.0396, 0.7221], ["O", "1a", 0.6266, 0.4738, 0.0339], ["O", "1a", 0.6861, 0.9275, 0.5155], ["O", "1a", 0.871, 0.3526, 0.9173], ["N", "1a", 0.1284, 0.8436, 0.4942], ["N", "1a", 0.2042, 0.2638, 0.7784], ["N", "1a", 0.9507, 0.7256, 0.3543]], "relaxed_in": "r²SCAN+rVV10", "starting_structure": "a measured one from the Crystallography Open Database"}, "ground_state": {"method": "r²SCAN+rVV10", "program": "dft", "energy_above_hull_meV_per_atom": 166, "magnetic_order": "none"}, "notes_on_the_results": {"notes": ["Without the coupling, neither edge is a threefold level that lies clear of the other bands, so no split-off energy is given.", "Spins at the valence edge: the band's two branches lie within 1 meV of each other. Near Γ they have no splitting that is linear in k, or one with a coefficient under 0.05 eV Å.", "Spins at the conduction edge: the band's two branches lie within 1 meV of each other. Near the zone-boundary point k = (0, 0.5, −0.5) they have no splitting that is linear in k, or one with a coefficient under 0.05 eV Å."]}, "run_times": {"this_property": ["r²SCAN single point, 2 runs (41 atoms): 6 s (36 k-points) and 21 s (120 k-points) on 16 vCPUs.", "r²SCAN single point with band energies, 2 runs (41 atoms, 36 k-points): 8 s (bands at 30 k-points) and 19 s (bands at 145 k-points) on 16 vCPUs (AMD EPYC).", "r²SCAN+SOC single point with band energies (41 atoms, 36 k-points, with a search for the band edges over many further k-points): 1.8 min on 16 vCPUs (Intel Xeon).", "Together these used 44 vCPU-minutes."]}}